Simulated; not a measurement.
{"formula": "Cd4TeSe3", "space_group": "Pmm2", "property": "point defect", "of": {"defect": "In on Cd's site", "site": ["Cd", "1a", 0, 0, 0]}, "method": {"name": "HSE06 supercell at one k-point, with the atoms held where r²SCAN+rVV10 left them after a search in PBEsol, and corrected for its size", "program": "VASP 6.6.1, with our DFT code for the band gap and the permittivities, and pydefect 0.10.1 for the correction", "known_error": "Twenty donors' levels were 0.13 eV from measured ones on average, but the eight deeper than 0.1 eV were 0.3 off and the worst 1.2."}, "notes": ["Charges from +1 to −1 were calculated, in a supercell of 48 atoms whose images lie 10.7 Å apart. There, at one mean-value k-point, away from Γ, VASP relaxed 14 defect structures with PBEsol, and then, with r²SCAN+rVV10, the best at each charge that the defect held. A relaxation stops, often at its first step in the second functional, once it is predicted to gain under 4 meV more in the first or 8 meV in the second, and that gain is counted. One that runs out of steps may have up to 50 meV left. The size correction (after Kumagai and Oba) uses a static permittivity of 10.1 to 10.2 by axis. Of three sites it is on the one that is lowest at a charge of +1, by 0.02 and 0.05 eV in PBEsol. Its other charges were started only there, and on another site its levels may differ.", "Only the nearest neighbours are listed, so longer bonds may be left out.", "A shallow level's depth isn't the hybrid's own, since the model takes its mass and permittivity from the study in r²SCAN.", "The remaining notes are on the crystal's structure and ground state.", "Without spin–orbit coupling, a narrow gap in r²SCAN+rVV10 of a compound of Sb, Te, Hg or Tl can be too wide as well as too narrow.", "With spin–orbit coupling a gap in r²SCAN+rVV10 is usually too narrow, so it needn't be nearer the real one than the gap without."], "structure": {"cell": {"a": 4.391, "b": 8.786, "c": 6.187}, "sites": [["Cd", "1a", 0, 0, 0], ["Cd", "1b", 0, 0.5, 0.038], ["Cd", "2h", 0.5, 0.2616, 0.5377], ["Te", "1c", 0.5, 0, 0.2792], ["Se", "1d", 0.5, 0.5, 0.278], ["Se", "2g", 0, 0.2585, 0.7789]], "relaxed_in": "r²SCAN+rVV10", "starting_structure": "a calculated one from the Materials Project"}, "values": {"host_band_gap_eV": 1.28, "stable_charges": [1, 0], "transition_levels": [{"charges": "+1/0", "above_valence_band_eV": 1.27, "below_conduction_band_eV": 0.01, "kind": "shallow donor"}]}, "ground_state": {"method": "r²SCAN+rVV10", "program": "our DFT code", "energy_above_hull_meV_per_atom": 8, "magnetic_order": "none"}, "notes_on_the_results": {"notes": ["VASP then ran HSE06 on two of the defect's structures and on the perfect cell, with the atoms held. Those are the states that were stable in r²SCAN or might become so, and the hybrid hasn't tested any other charge. The valence-band top is the perfect cell's highest level, moved by r²SCAN's step from its k-point to the true top, and the gap of 1.3 eV is HSE06's by our DFT code. These values leave out spin–orbit coupling, which narrows the ground state's gap by 0.12 eV.", "As the Fermi level rises through the gap, the defect's charge goes from +1 to 0. (+1/0) is shallow: no deeper state of its electron was found, and a hydrogen-like model with a calculated band mass of 0.11 free-electron masses binds it by roughly 0.014 eV. No negative state was found to be stable in the gap.", "Counting from the valence-band top, the study from r²SCAN+rVV10's energies, in the same gap, has (+1/0) shallow, about 0.014 eV from the conduction-band bottom by a hydrogen-like model.", "At a charge of +1, it has 2 Se at 2.62 Å and 2 Te at 2.75 Å, where Cd had 2 Se at 2.65 Å and 2 Te at 2.79 Å."]}, "run_times": {"this_property": ["Our DFT code, r²SCAN single point, 2 runs (8 atoms): 9 s (54 k-points) and 18 s (144 k-points) on 4 vCPUs (Intel Xeon 6975P-C).", "Our DFT code, r²SCAN single point with band energies, 3 runs (8 atoms): from 12 s (96 k-points, bands at 4 k-points) to 24 s (108 k-points, bands at 4 k-points) on 4 vCPUs, summing to 55 s.", "Our DFT code, HSE06 single point (8 atoms, 90 k-points): 1.7 min on 16 vCPUs (AMD EPYC).", "Our DFT code, r²SCAN DFPT Γ-point phonons, permittivity and Born charges with their ground state (8 atoms, 96 k-points, 350-point k-mesh for the density and further k-points of its own for the field's response): 2.7 min on 16 vCPUs (Intel Xeon).", "pydefect, finite-size charge corrections, 17 runs: 2 to 4 s each on 4 vCPUs (AMD EPYC), summing to 40 s.", "Its runs, timed or not, include those on the perfect crystal, and the semilocal search for the defect's structures."]}}